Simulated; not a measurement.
{"formula": "Ta2O5", "space_group": "C2/c", "property": "a dopant's or impurity's charge states, levels and formation energy", "of": {"defect": "interstitial C"}, "series": ["Guests between the atoms in Ta2O5 (C2/c)", "C between the atoms in different crystals"], "results": {"r²SCAN": {"method": {"name": "r²SCAN supercell at one k-point, searched from several starting structures in PBEsol, with more supplied afterwards, corrected for its size, and set against HSE06's band edges, with the energies of the states that are stable or nearly so from a larger supercell of 168 atoms", "program": "VASP 6.6.1 for the supercells and the alignment of the band edges, and our DFT code for the host's permittivities, gap in HSE06 and competing phases, with our own scripts for the search, the relaxations and the size correction", "known_error": "As it's run here, against 10 measured levels of interstitials (all in Si or Ge), this method was 0.08 eV off on average, or 7% of the gap (18% at worst), where guessing mid-gap is 27% off. Any that it didn't find in the gap (2) count as at its edge. That passed our mark. The tests of the method as it's run here weren't blind: the calculation, and our rules for which values count, were refined after results on those cases had been seen, though nothing was fitted to them. Formation energies were checked only for 8 interstitial 3d metals in Si, and were 0.43 eV (16%) from measured ones on average, and mostly too low.", "formation_energies": "They are VASP's, all lowered by 0.21 eV, which is our DFT code's difference from it on single points at a charge of +4, each with its own elements. That is because VASP's PAW files here are lighter. At a charge of −2 the shifted energy still lies about 0.25 eV below our DFT code's."}, "values": {"host_band_gap_in_HSE06_eV": 4.74, "stable_charges": [4, 0, -2, -4], "further_charges_may_be_stable": true, "transition_levels": [{"charges": "+4/0", "above_valence_band_eV": 3.43, "below_conduction_band_eV": 1.31}, {"charges": "0/-2", "above_valence_band_eV": 3.77, "below_conduction_band_eV": 0.97}, {"charges": "-2/-4", "above_valence_band_eV": 4.58, "below_conduction_band_eV": 0.16}], "formation_energy_with_fermi_level_at_valence_band_top_eV": {"+4": -8.92, "+2": -1.9, "+1": 1.98, "0": 4.8, "-1": 8.59, "-2": 12.33, "-4": 21.5}, "formation_energy_with_fermi_level_in_mid_gap_eV": 0.56, "growth_for_these_energies": {"favours_the_defect": "most", "chemical_potentials_from_elements_at_0_K_eV": {"C": 0.0}, "in_equilibrium_with": ["elemental C"]}, "capture_of_a_carrier": {"charge_before": -2, "captures": "hole", "zero_phonon_line_eV": 3.75, "relaxation_energy_eV": 1.22, "mean_phonon_energy_meV": null, "huang_rhys_factor": null, "classical_barrier_to_nonradiative_capture_eV": null, "emission_peak_if_radiative_eV": 2.53, "emission_width_at_300_K_eV": null}}, "bader_charges": {"method": "Bader's partition of r²SCAN's density in our DFT code, on VASP's structures and spins, in units of e. They are usually much smaller than formal charges.", "by_the_cell's_charge": {"+4": {"guest": 2.39, "nearest_neighbours": [{"element": "O", "count": 3, "mean_charge": -1.28, "in_the_perfect_crystal": -1.16}]}, "0": {"guest": 0.27, "nearest_neighbours": [{"element": "O", "count": 1, "mean_charge": -1.12, "in_the_perfect_crystal": -1.16}]}, "−2": {"guest": -0.66, "nearest_neighbours": [{"element": "O", "count": 1, "mean_charge": -1.08, "in_the_perfect_crystal": -1.18}]}, "−4": {"guest": -1.6, "nearest_neighbours": [{"element": "Ta", "count": 3, "mean_charge": 2.82, "in_the_perfect_crystal": 3.05}]}}}, "second_code": {"method": "Our DFT code repeated the stable states in r²SCAN as single points on VASP's structures and spins, with its own PAW files and its own energies of the elements. It then searched each for a lower electronic state, with the spin free and the atoms held. The structures, the band edges, any change in a larger supercell and any hydrogen-like estimate are taken from the first calculation, so those aren't checked.", "levels_above_valence_band": {"(+4/0)": {"VASP_eV": 3.43, "dft_eV": 3.47, "difference_as_percent_of_the_gap": 0.8}, "(0/−2)": {"VASP_eV": 3.77, "dft_eV": 3.82, "difference_as_percent_of_the_gap": 1.1}, "(−2/−4)": {"VASP_eV": 4.58, "dft_eV": 4.58, "difference_as_percent_of_the_gap": -0.2}}, "formation_energy_from_the_elements_in_mid_gap": {"dft_eV": 0.56, "difference_as_percent": -27.7}, "search_by_charge": {"+4": "It found no state more than 0.05 eV lower.", "0": "It found no state more than 0.05 eV lower.", "−2": "It found no state more than 0.05 eV lower.", "−4": "It found no state more than 0.05 eV lower."}}, "g0w0": {"method": "Our DFT code ran G₀W₀ from r²SCAN, without spin–orbit coupling, on the host's own cell, with a k-mesh of 3×3×3, and on the defect's closed shells, with the supercell's 70 sites and one k-point. A closed shell's quasiparticle gives the level with the atoms held, and our own code corrects that for the cell's size, taking its charge as a point. VASP's energy of the relaxation that follows is added where an electron leaves, and subtracted where one arrives. A level that takes several electrons at once is the mean of its steps. These levels weren't converged in the cell's size or checked against measurements, and a d or f level can depend strongly on the functional from which G₀W₀ starts.", "host's_gap_eV": 4.9, "levels": {"(+4/0)": {"r²SCAN's_level_as_percent_of_HSE06's_gap": 72, "G₀W₀'s_level_above_its_valence_band_eV": 3.51, "as_percent_of_its_gap": 72, "steps": [{"from_charge": 4, "to_charge": 3, "G₀W₀'s_level_with_the_atoms_held_eV": 4.51, "doubt": "Relaxed from its copy nearest the initial structure, the final state lies 0.13 eV lower in this supercell, so the relaxation energy is unsure by at least that difference.", "change_in_a_larger_supercell_eV": -0.26}, {"from_charge": 2, "to_charge": 3, "G₀W₀'s_level_with_the_atoms_held_eV": 0.57, "r²SCAN's_relaxation_energy_eV": 1.91, "change_in_a_larger_supercell_eV": 0.04}, {"from_charge": 2, "to_charge": 1, "G₀W₀'s_level_with_the_atoms_held_eV": 4.67, "r²SCAN's_relaxation_energy_eV": 0.47, "change_in_a_larger_supercell_eV": -0.08}, {"from_charge": 0, "to_charge": 1, "G₀W₀'s_level_with_the_atoms_held_eV": 1.45, "r²SCAN's_relaxation_energy_eV": 1.39, "change_in_a_larger_supercell_eV": -0.03}]}, "(0/−2)": {"r²SCAN's_level_as_percent_of_HSE06's_gap": 79, "G₀W₀'s_level_above_its_valence_band_eV": 3.89, "as_percent_of_its_gap": 79, "steps": [{"from_charge": 0, "to_charge": -1, "G₀W₀'s_level_with_the_atoms_held_eV": 4.84, "r²SCAN's_relaxation_energy_eV": 0.84, "change_in_a_larger_supercell_eV": 0.04}, {"from_charge": -2, "to_charge": -1, "G₀W₀'s_level_with_the_atoms_held_eV": 2.44, "r²SCAN's_relaxation_energy_eV": 1.22, "change_in_a_larger_supercell_eV": 0.08}]}}}}, "HSE06": {"method": {"name": "HSE06 supercell at one k-point, with the atoms relaxed from where r²SCAN left them after a search in PBEsol, and from the structures that were supplied afterwards, and corrected for its size, with r²SCAN's changes of energy in a larger supercell of 168 atoms", "program": "Our DFT code, after the semilocal runs in VASP 6.6.1, with our own scripts for the search, the relaxations and the size correction", "known_error": "As it's run here, against 9 measured levels of interstitials (all in Si or Ge), this method was 0.13 eV off on average, or 12% of the gap (28% at worst), where guessing mid-gap is 26% off. Any that it didn't find in the gap (2) count as at its edge. That missed our pass mark, since it lacked over a fifth of the levels. It gave no value for 1 more. The tests of the method as it's run here weren't blind: the calculation, and our rules for which values count, were refined after results on those cases had been seen, though nothing was fitted to them."}, "values": {"host_band_gap_eV": 4.75, "stable_charges": [4, 0, -2, -4], "further_charges_may_be_stable": true, "transition_levels": [{"charges": "+4/0", "above_valence_band_eV": 3.55, "below_conduction_band_eV": 1.2}, {"charges": "0/-2", "above_valence_band_eV": 3.95, "below_conduction_band_eV": 0.8}, {"charges": "-2/-4", "above_valence_band_eV": 4.7, "below_conduction_band_eV": 0.05}]}}, "DD-RSH-CAM": {"method": {"name": "DD-RSH-CAM supercell at one k-point, with the atoms relaxed from where r²SCAN left them after a search in PBEsol, and from the structures that were supplied afterwards, and corrected for its size, with r²SCAN's changes of energy in a larger supercell of 168 atoms", "program": "Our DFT code, after the semilocal runs in VASP 6.6.1, with our own scripts for the search, the relaxations and the size correction", "known_error": "As it's run here, against 9 measured levels of interstitials (all in Si or Ge), this method was 0.23 eV off on average, or 20% of the gap (54% at worst), and mostly too high, where guessing mid-gap is 26% off. Any that it didn't find in the gap (2) count as at its edge. That missed our pass mark, since it lacked over a fifth of the levels. It gave no value for 1 more. The tests of the method as it's run here weren't blind: the calculation, and our rules for which values count, were refined after results on those cases had been seen, though nothing was fitted to them."}, "values": {"host_band_gap_eV": 5.64, "stable_charges": [4, 0, -1, -2, -4], "further_charges_may_be_stable": true, "transition_levels": [{"charges": "+4/0", "above_valence_band_eV": 4.22, "below_conduction_band_eV": 1.43}, {"charges": "0/-1", "above_valence_band_eV": 4.56, "below_conduction_band_eV": 1.08}, {"charges": "-1/-2", "above_valence_band_eV": 4.79, "below_conduction_band_eV": 0.85}, {"charges": "-2/-4", "above_valence_band_eV": 5.34, "below_conduction_band_eV": 0.3}]}}}, "formation_energy_from_the_elements_in_mid_gap": {"about": "The guest comes from its element at 0 K, and any atom that it replaces returns to its own, so no compound limits their chemical potentials. The Fermi level is in the middle of HSE06's gap, and each method has its own lowest charge there. The elements have r²SCAN's structures and magnetic orders in each method, but for weak moments and moves worth under 0.05 eV, and any change that r²SCAN found in a larger supercell is added in each. Unless it's noted otherwise, the r²SCAN and rev-vdW-DF2 values are VASP's, shifted by our DFT code's difference from it on single points in r²SCAN. The HSE06 value comes from the same code and supercells as its levels, with no dispersion forces. The rev-vdW-DF2 value comes from single points in VASP on r²SCAN's structures and spins, at each charge within 0.5 eV of the lowest in r²SCAN. HSE06's and rev-vdW-DF2's formation energies haven't been checked against measurements. The shift of VASP's values is 0.21 eV downwards.", "r²SCAN": {"program": "VASP, shifted towards our DFT code", "charge": 4, "energy_eV": 0.56}, "HSE06": {"program": "our DFT code", "charge": 4, "energy_eV": 0.23, "by_charge_with_fermi_level_at_valence_band_top_eV": {"+4": -9.27, "0": 4.95, "−2": 12.84, "−4": 22.24}}, "rev-vdW-DF2": {"program": "VASP, shifted towards our DFT code", "charge": 4, "energy_eV": 0.53}, "agreement": {"on_the_sign": "they agree", "spread_eV": 0.33, "spread_as_percent_of_the_mean_size": 75}}, "explaining_quantities": {"about": "These are for the first supercell, and the charges that came out stable, except those whose energy is only an estimate. Each functional relaxes from the last one's structure, and stops once it's predicted to gain under 8 meV more (16 in r²SCAN, after its first step), so distances may be a few hundredths of an Å off its own minimum, or still the last one's. One k-point can split bonds that should be equal, by as much as 6% for a soft centre in a narrow gap, and so a splitting of that size doesn't show a real distortion. A guest's move off its site may be false too. Orbitals are Kohn–Sham ones at the supercell's one k-point, which misses the band edges, and count from that functional's own valence-band top with no correction for the cell's charge, so they aren't transition levels. The nearest atoms needn't all be bonded.", "host_band_edges_on_r²SCAN's_structure_with_the_mean_potentials_aligned": {"r²SCAN": {"valence_band_top_eV": 0.0, "conduction_band_bottom_eV": 3.63}, "HSE06": {"conduction_band_bottom_eV": 4.02}}, "host_static_permittivity_in_r²SCAN_principal_values": [20.1, 29.1, 47.3], "r²SCAN": {"moments_and_shares": "within VASP's atomic spheres", "by_charge": {"+4": {"nearest_atoms_Å": {"O": [1.27, 1.27, 1.33, 2.79]}, "largest_move_of_a_host_atom_Å": 0.63, "the_cell's_moment_μB": 0, "highest_filled_orbital": {"eV": -0.07, "percent_on_the_guest": 0}, "lowest_empty_orbital": {"eV": 3.69, "percent_on_the_guest": 1}}, "0": {"nearest_atoms_Å": {"O": [1.26, 2.48], "Ta": [2.07, 2.13]}, "largest_move_of_a_host_atom_Å": 1.06, "the_cell's_moment_μB": 0, "highest_filled_orbital": {"eV": 1.44, "percent_on_the_guest": 21}, "lowest_empty_orbital": {"eV": 3.52, "percent_on_the_guest": 12}}, "-2": {"nearest_atoms_Å": {"O": [1.48], "Ta": [2.05, 2.07, 2.35]}, "largest_move_of_a_host_atom_Å": 0.76, "the_cell's_moment_μB": 0, "highest_filled_orbital": {"eV": 2.0, "percent_on_the_guest": 24}, "lowest_empty_orbital": {"eV": 3.7, "percent_on_the_guest": 0}}, "-4": {"no_atom_moved_in_this_functional": true, "nearest_atoms_Å": {"Ta": [1.96, 1.97, 2.06], "O": [2.59]}, "largest_move_of_a_host_atom_Å": 2.59, "the_cell's_moment_μB": 0, "highest_filled_orbital": {"eV": 1.62, "percent_on_the_guest": 30}, "lowest_empty_orbital": {"eV": 3.74, "percent_on_the_guest": 0}}}}, "HSE06": {"moments_and_shares": "Hirshfeld's and Voronoi's, in our DFT code", "by_charge": {"+4": {"nearest_atoms_Å": {"O": [1.27, 1.28, 1.33, 2.79]}, "largest_move_of_a_host_atom_Å": 0.65, "the_cell's_moment_μB": 0, "highest_filled_orbital": {"eV": -0.08, "percent_on_the_guest": 0}, "lowest_empty_orbital": {"eV": 4.84, "percent_on_the_guest": 1}}, "0": {"nearest_atoms_Å": {"O": [1.24, 2.47], "Ta": [2.06, 2.15]}, "largest_move_of_a_host_atom_Å": 1.07, "the_cell's_moment_μB": 0, "highest_filled_orbital": {"eV": 1.69, "percent_on_the_guest": 33}, "lowest_empty_orbital": {"eV": 4.74, "percent_on_the_guest": 12}}, "-2": {"nearest_atoms_Å": {"O": [1.48], "Ta": [2.05, 2.06, 2.36]}, "largest_move_of_a_host_atom_Å": 0.76, "the_cell's_moment_μB": 0, "highest_filled_orbital": {"eV": 2.31, "percent_on_the_guest": 37}, "lowest_empty_orbital": {"eV": 4.83, "percent_on_the_guest": 1}}, "-4": {"nearest_atoms_Å": {"Ta": [1.96, 1.97, 2.05], "O": [2.59]}, "largest_move_of_a_host_atom_Å": 2.59, "the_cell's_moment_μB": 0, "highest_filled_orbital": {"eV": 1.99, "percent_on_the_guest": 47}, "lowest_empty_orbital": {"eV": 4.86, "percent_on_the_guest": 0}}}}, "DD-RSH-CAM": {"moments_and_shares": "Hirshfeld's and Voronoi's, in our DFT code", "by_charge": {"+4": {"nearest_atoms_Å": {"O": [1.26, 1.27, 1.31, 2.78]}, "largest_move_of_a_host_atom_Å": 0.69, "the_cell's_moment_μB": 0, "highest_filled_orbital": {"eV": -0.09, "percent_on_the_guest": 0}, "lowest_empty_orbital": {"eV": 5.74, "percent_on_the_guest": 1}}, "0": {"nearest_atoms_Å": {"O": [1.22, 2.48], "Ta": [2.06, 2.15]}, "largest_move_of_a_host_atom_Å": 1.08, "the_cell's_moment_μB": 0, "highest_filled_orbital": {"eV": 1.96, "percent_on_the_guest": 34}, "lowest_empty_orbital": {"eV": 5.65, "percent_on_the_guest": 9}}, "-1": {"nearest_atoms_Å": {"O": [1.22, 2.85], "Ta": [1.94, 2.2]}, "largest_move_of_a_host_atom_Å": 1.27, "the_cell's_moment_μB": 1, "moment_on_the_guest_μB": 0.29, "highest_filled_orbital": {"eV": 3.01, "percent_on_the_guest": 34}, "lowest_empty_orbital": {"eV": 5.41, "percent_on_the_guest": 18}}, "-2": {"nearest_atoms_Å": {"O": [1.47], "Ta": [2.05, 2.06, 2.39]}, "largest_move_of_a_host_atom_Å": 0.76, "the_cell's_moment_μB": 0, "highest_filled_orbital": {"eV": 2.67, "percent_on_the_guest": 38}, "lowest_empty_orbital": {"eV": 5.73, "percent_on_the_guest": 1}}, "-4": {"nearest_atoms_Å": {"Ta": [1.96, 1.97, 2.05], "O": [2.6]}, "largest_move_of_a_host_atom_Å": 2.6, "the_cell's_moment_μB": 0, "highest_filled_orbital": {"eV": 2.31, "percent_on_the_guest": 48}, "lowest_empty_orbital": {"eV": 5.75, "percent_on_the_guest": 1}}}}}, "structure": {"host": {"relaxed_in": "r²SCAN", "relaxed_by": "our DFT code", "cell": {"a": 12.823, "b": 4.867, "c": 5.535, "beta": 103.8}, "sites": [["Ta", "8f", 0.1403, 0.2463, 0.2657], ["O", "4e", 0, 0.1033, 0.25], ["O", "8f", 0.1103, 0.4453, 0.9752], ["O", "8f", 0.2049, 0.0705, 0.6276]], "starting_structure": "a calculated one from the Open Quantum Materials Database"}, "defect_in_r²SCAN": {"supercell_vectors_Å": [[6.411, -7.301, 0.028], [-7.755, -2.434, 5.341], [-5.068, -7.301, -5.397]], "the_16_nearest_atoms_from_the_guest_by_charge_Å": {"+4": [["O", 0.75, 0.61, 0.82], ["O", -0.77, 0.6, -0.82], ["O", 0.01, -1.33, -0.01], ["O", 1.8, 1.5, -1.5], ["O", -1.81, 1.52, 1.5], ["O", -0.66, -0.69, 2.69], ["O", 0.66, -0.71, -2.7], ["O", 2.76, -0.86, -0.66], ["O", -2.77, -0.86, 0.65], ["Ta", 1.88, -2.45, 0.1], ["O", 0.0, 3.11, -0.01], ["Ta", -1.8, 2.54, -0.03], ["Ta", 1.84, 2.56, 0.02], ["Ta", -1.94, -2.51, -0.12], ["Ta", -1.12, -0.15, -2.98], ["Ta", 1.12, -0.11, 3.01]], "0": [["O", -0.86, -0.87, -0.28], ["Ta", -0.18, -1.26, 1.64], ["Ta", 0.54, 1.57, -1.34], ["O", 2.34, 0.52, -0.64], ["O", 0.89, 2.27, 0.74], ["O", -1.28, 2.09, -1.25], ["O", -0.82, 0.38, 2.62], ["O", 1.74, -0.24, 2.16], ["O", 0.5, 0.43, -2.77], ["O", 0.88, -2.66, 0.78], ["O", -3.07, 0.42, 0.24], ["O", 1.52, -1.92, -1.9], ["O", -2.04, -1.89, 1.64], ["Ta", 2.65, 1.3, 1.34], ["O", -2.37, -0.13, -2.46], ["O", -1.25, -2.94, -1.36]], "-2": [["O", -0.12, -0.17, 1.47], ["Ta", 1.64, 0.82, 0.93], ["Ta", -1.72, 0.93, 0.68], ["Ta", -0.95, -1.25, -1.75], ["O", 0.84, -0.74, -2.22], ["O", -2.26, 0.13, -1.24], ["O", -1.1, -2.47, -0.36], ["O", 1.82, 1.96, -0.61], ["O", -1.13, 2.53, -0.36], ["O", 2.82, -0.61, 0.2], ["O", -2.8, -0.6, 1.49], ["O", 1.07, 2.41, 2.04], ["Ta", 2.52, -1.45, -1.76], ["O", 1.11, -2.48, 2.11], ["O", 1.78, -2.91, -0.61], ["O", -1.73, 1.94, 2.3]], "-4": [["Ta", 0.99, -1.5, -0.77], ["Ta", -1.67, 0.87, -0.59], ["Ta", 0.6, 0.75, 1.82], ["O", 2.31, 0.5, 1.06], ["O", -2.56, -0.61, 0.48], ["O", -1.49, 1.77, 1.37], ["O", 0.95, 2.52, 0.84], ["O", -0.62, -0.71, 2.68], ["O", 1.1, -2.54, 0.81], ["O", -1.82, -0.02, -2.25], ["O", -0.8, -2.43, -1.4], ["O", 0.71, -0.69, -2.79], ["O", -0.8, 2.49, -1.41], ["O", 2.83, -0.92, -0.86], ["O", 1.67, 1.84, -1.96], ["Ta", 1.02, 3.33, -0.79]]}}}, "notes": {"on all the methods": ["Charges from +4 to −4 were calculated, in a supercell of 70 atoms whose images lie 9.7 Å apart. There, at one mean-value k-point, away from Γ, VASP relaxed 129 defect structures with PBEsol, and then, with r²SCAN, the best at each charge that the defect held. A relaxation stops, often at its first step in the second functional, once it is predicted to gain under 4 meV more in the first or 8 meV in the second (16 after its first step), and that gain is counted. One that runs out of steps may have up to 50 meV left. The size correction (after Kumagai and Oba) uses a static permittivity of 20 to 47 by axis. Of the structures in PBEsol, 60 began from random places, at charges of +4, +2, 0, −1 and −2, and three of these came to no usable end. Where PBEsol left other forms near the best there, the lowest few were relaxed in r²SCAN too. Last, 13 in PBEsol began from the best structure of a nearby charge. That stage, with its finds carried to nearby charges, lowered the first supercell's own state by 0.63 eV at +4 and 0.20 eV at −2. After all that, two more structures were supplied, since other runs of ours suggested a lower state or a further stable charge. At −3 and −4 there were two that we had reached by relaxations, at this charge or others, from a starting structure with the guest in a host atom's place and that atom beside it. Each was relaxed in r²SCAN in the first supercell and, if it was sound there, in the larger one, which decides. At −3 and −4 it gave the only state that the defect holds by itself in r²SCAN. This study's search in PBEsol hadn't reached −3 and −4. Each form that we had reached so was also tried in PBEsol at any nearby charge where it seemed promising, and only the best were supplied.", "But for what was supplied, only its likeliest places and some random ones were calculated, so a lower one may have been missed.", "A guest that takes a host atom's site, and leaves that atom between the others, can count as this defect too, but the search often misses such forms. The values aren't compared with those of the two as separate defects, which may cost less.", "At a charge of −4 it has in effect taken one O's site in the first supercell, so the atom without a site is the host's.", "Only the nearest neighbours are listed, so longer bonds may be left out.", "Every value leaves out spin–orbit coupling, which in r²SCAN narrows the host's gap by 0.03 eV (1%).", "The host was relaxed with its symmetry kept. On a coarser k-mesh that both codes took, VASP's gap with the supercell's PAW files differs from our DFT code's in HSE06 by −0.093 eV (−2.0%), and in DD-RSH-CAM by −0.162 eV (−2.9%). The conduction-band bottom is set by our DFT code's gap, so depths below it from VASP's cells would change by as much against VASP's own.", "DD-RSH-CAM's share of exact exchange comes from the electronic permittivity in r²SCAN, and wasn't made self-consistent. Fitted to the screening in the random-phase approximation on r²SCAN's bands, its inverse range is 1.43 Å⁻¹.", "The search can still miss a lower structure. In 91 settled defects of a random sample, twelve further random starting structures at each charge that they held lowered the least energy at some Fermi level by over 0.1 eV in 11, in r²SCAN's first supercell. The median of those falls was 0.4 eV (17% of the gap), and the largest 1.9 eV. Counting unstable charges too, 27 of 424 states fell by over 0.1 eV. This record's values include no such further random structures.", "At a charge of −2, the stage with random starts replaced the search's earlier state, for a gain of under 0.5 eV. That earlier state didn't go on to any larger supercell or hybrid, where it could be the lower. ", "To scale any error here, 0.1 eV is 2.1% of this crystal's gap in HSE06. The tests and other runs of ours that the methods' notes cite mostly used earlier builds of the programs."], "on r²SCAN": ["Aligned by the mean electrostatic potential, HSE06's valence-band top lies 0.72 eV below r²SCAN's, and its conduction-band bottom 0.39 eV above r²SCAN's, whose gap is 3.63 eV with the supercell's settings. Unless it is said below, a deep level stays put while those edges move, so its depth changes by that edge's shift.", "With r²SCAN, VASP also relaxed the states that are stable or nearly so in a larger supercell, of 168 atoms whose images lie 12.8 Å apart, and corrected them likewise. That changed their energies by +0.30 eV at +4, +0.04 eV at +3, +0.08 eV at +2, 0.00 eV at +1, −0.03 eV at 0, +0.02 eV at −1, +0.10 eV at −2, +0.02 eV at −3 and +0.15 eV at −4. The results include those changes, while the structures and the relaxation that follows a capture are the first cell's. Any other charge takes the change of the nearest one that was repeated. Counting from the valence-band top, the first cell alone gave (+4/0) at 3.51 eV; (0/−2) at 3.70 eV; (−2/−4) at 4.56 eV. A still larger cell might move the formation energy by up to as much again, either way.", "The level (+4/0) takes more than one electron at once (negative U), and there the charge +3 lies 0.61 eV higher with its electron self-trapped (and its self-interaction taken out), +2 lies 0.17 eV higher and +1 lies 0.61 eV higher. The level (0/−2) takes more than one electron at once, but there the charge −1 lies 0.02 eV higher, so near that a negative U isn't shown. The level (−2/−4) takes more than one electron at once (negative U), and there the charge −3 lies 1.21 eV higher.", "At a charge of +4, it has 3 O at 1.27 to 1.33 Å. At a charge of 0, it has 1 O at 1.26 Å, and one O atom has moved 1.1 Å away from it. At a charge of −2, it has 1 O at 1.48 Å, and one O atom has moved 0.8 Å away from it. At a charge of −4, it has 3 Ta at 1.96 to 2.06 Å, and one O atom has moved 2.6 Å away from it.", "At a charge of +2 it or the atoms near it can rearrange, but the best such structure that was found misses being stable by 0.17 eV where it comes nearest: it has 2 O at 1.28 Å.", "At a charge of −2 the defect can capture a hole from the valence-band top, which frees 3.75 eV. The atoms then move, by 9.7 amu^½ Å in mass-weighted distance, and give 1.22 eV to phonons, so the emission peaks at 2.53 eV. Of that relaxation, 0.26 eV is the correction for the cell's size, mostly for the ions' polarisation beyond it. The motion and its forces are only those within the cell. Any error in HSE06's gap passes into these energies. So this capture's relaxation probably includes a step from one well to another, which one pair of parabolas doesn't describe, and no phonon energy, Huang–Rhys factor, barrier or width is given. This capture is at the level (−1/−2), 3.75 eV above the valence-band top and 0.99 eV below the conduction-band bottom. That isn't among the levels above, since the state at a charge of −1 misses being stable by 0.02 eV where it comes nearest. In that state, with one unpaired electron and 77% of the atoms' spin on one Ta, one C and one O, it has 1 O at 1.26 Å, and one O atom has moved 1.3 Å away from it. The hole is taken from its band's edge, though by this method it first traps itself in this crystal, by 0.50 eV, which would lower the zero-phonon line by as much. In our tests of an earlier version of this method in GaN, emission peaks were 0.15 to 0.9 eV too low, or 4 to 26% of its gap.", "That near the conduction-band bottom, and at so high a charge, (−2/−4) may not lie in the gap at all, given the error of the correction for the cell's size. The study stops at a charge of −4, though the defect may have room for more electrons. So a level may be missing, and the formation energy too high where the Fermi level is high.", "With the Fermi level at the valence-band top, the formation energy is −4.88 eV at a charge of +3 and 18.13 eV at −3. By these runs those charges are never stable.", "With the Fermi level less than 2.23 eV above the valence-band top its energy is below zero, so it would form until it had pushed the Fermi level back.", "The level (−2/−4) lies inside r²SCAN's own conduction band, and would leave the gap if it moved with that edge to HSE06's. In such a compound of Ta, HSE06's gap may be too wide as well as too narrow, and the levels' depths err with it. The edges' error also passes into the formation energies of charged states, and of those with a shallow or localised carrier.", "The chemical potentials rest on energies at 0 K in r²SCAN, by our DFT code, of the elements, the host and any competing phases, each relaxed within its symmetry and searched for lower magnetic states in small cells. Those phases were picked from lists of known and predicted crystals by earlier calculations and learned potentials' estimates, so one may have been missed. Unmeasured cells that seem to be only the host with a little of the guest weren't counted."], "on HSE06": ["Our DFT code then relaxed the perfect cell and ten of the defect's structures in HSE06, on the same lattice. The perfect cell's atoms moved by up to 0.04 Å, which gained 0.10 eV, and the defect's structures were given the same moves beforehand. The valence-band top and the gap of 4.75 eV are HSE06's by our DFT code for the crystal's own cell, whose atoms were relaxed likewise, but on a k-mesh and with its symmetry kept. That widened the gap by 0.01 eV.", "At each structure's end our DFT code searched for a lower electronic state, with the net spin free. The atoms were held in that search, so it can miss a state that is lower only once they have moved. For the states that count it found none more than 0.03 eV lower.", "Last, this hybrid relaxed the defect straight from each supplied structure. At −3 and −4 that gave the state that counts, whose gain on relaxing is from there.", "With r²SCAN, VASP also relaxed the states that are stable or nearly so in a larger supercell, of 168 atoms whose images lie 12.8 Å apart, and corrected them likewise. That changed their energies by +0.30 eV at +4, +0.04 eV at +3, +0.08 eV at +2, 0.00 eV at +1, −0.03 eV at 0, +0.02 eV at −1, +0.10 eV at −2, +0.02 eV at −3 and +0.15 eV at −4. HSE06 wasn't run in that cell, and its energies at those charges are given the same changes. Any other charge takes the change of the nearest one that was repeated.", "As the Fermi level rises through the gap, the defect's charge goes from +4 to 0, then −2, then −4. (+4/0) lies 3.55 eV above the valence-band top and 1.20 eV below the conduction-band bottom. It takes more than one electron at once (negative U), and there the charge +3 lies 0.42 eV higher, +2 lies 0.18 eV higher and +1 lies 0.67 eV higher. (0/−2) lies 3.95 eV above the valence-band top and 0.80 eV below the conduction-band bottom. It takes more than one electron at once, but there the charge −1 lies 0.01 eV higher, so near that a negative U isn't shown. (−2/−4) lies 4.70 eV above the valence-band top and 0.05 eV below the conduction-band bottom. It takes more than one electron at once (negative U), and there the charge −3 lies 1.30 eV higher.", "Counting from the valence-band top, the study from r²SCAN's energies, in HSE06's gap of 4.74 eV on r²SCAN's structure, has (+4/0) at 3.43 eV; (0/−2) at 3.77 eV; (−2/−4) at 4.58 eV.", "At a charge of +4, it has 3 O at 1.27 to 1.33 Å. At a charge of 0, it has 1 O at 1.24 Å, and one O atom has moved 1.1 Å away from it. At a charge of −2, it has 1 O at 1.48 Å, and one O atom has moved 0.8 Å away from it. At a charge of −4, it has 3 Ta at 1.96 to 2.05 Å, and one O atom has moved 2.6 Å away from it.", "At a charge of +2 it can rearrange, but the best such structure that was found misses being stable by 0.18 eV where it comes nearest: it has 2 O at 1.26 Å.", "The defect's own relaxation in HSE06 gained 0.11 eV at +4, 0.12 eV at +3, 0.07 eV at +2, 0.04 eV at +1, 0.02 eV at 0, 0.01 eV at −1, 0.02 eV at −2, 0.05 eV at −3 and 0.04 eV at −4.", "The following capture's numbers are only for information, and aren't settled, since one of its two states isn't counted as stable. At a charge of −2 the defect can capture a hole from the valence-band top, which frees 3.94 eV. The atoms then move, by 9.6 amu^½ Å in mass-weighted distance, and give 1.48 eV to phonons, so the emission peaks at 2.46 eV. Of that relaxation, 0.27 eV is the correction for the cell's size, mostly for the ions' polarisation beyond it. The motion and its forces are only those within the cell. Any error in HSE06's gap passes into these energies. So this capture's relaxation probably includes a step from one well to another, which one pair of parabolas doesn't describe, and no phonon energy, Huang–Rhys factor, barrier or width is given. This capture is at the level (−1/−2), 3.94 eV above the valence-band top and 0.81 eV below the conduction-band bottom. That isn't among the levels above, since the state at a charge of −1 misses being stable by 0.01 eV where it comes nearest. In that state, with one unpaired electron and 77% of the atoms' spin on one Ta, one C and one O, it has 1 O at 1.24 Å, and one O atom has moved 1.3 Å away from it.", "That near the conduction-band bottom, and at so high a charge, (−2/−4) may not lie in the gap at all, given the error of the correction for the cell's size. The study stops at a charge of −4, though the defect may have room for more electrons. So a level may be missing where the Fermi level is high.", "In such a compound of Ta, HSE06's gap may be too wide as well as too narrow, and the levels' depths err with it."], "on DD-RSH-CAM": ["Our DFT code then relaxed the perfect cell and ten of the defect's structures in DD-RSH-CAM, on the same lattice. The perfect cell's atoms moved by up to 0.07 Å, which gained 0.39 eV, and the defect's structures were given the same moves beforehand. The valence-band top and the gap of 5.64 eV are DD-RSH-CAM's by our DFT code for the crystal's own cell, whose atoms were relaxed likewise, but on a k-mesh and with its symmetry kept. That widened the gap by 0.02 eV. DD-RSH-CAM's share of exact exchange falls from 100% at short range to 19% at long range, which is the inverse of the crystal's electronic permittivity, and is half way between at 0.3 Å. Where a band edge is made of d levels whose shell isn't full, DD-RSH-CAM's gap can be far too wide: by 1 to 3 eV in the monoxides from MnO to NiO (Liu et al., 2020, J. Phys.: Condens. Matter 32, 015502). In our tests it is 0.7 eV too wide in TiO₂, whose shell is empty, and in LiCoO₂, whose cobalt has no moment, it is 6.5 eV where HSE06 gives 4.2.", "At each structure's end our DFT code searched for a lower electronic state, with the net spin free. The atoms were held in that search, so it can miss a state that is lower only once they have moved. For the states that count it found none more than 0.03 eV lower.", "Last, this hybrid relaxed the defect straight from each supplied structure. At −3 and −4 that gave the state that counts, whose gain on relaxing is from there.", "With r²SCAN, VASP also relaxed the states that are stable or nearly so in a larger supercell, of 168 atoms whose images lie 12.8 Å apart, and corrected them likewise. That changed their energies by +0.30 eV at +4, +0.04 eV at +3, +0.08 eV at +2, 0.00 eV at +1, −0.03 eV at 0, +0.02 eV at −1, +0.10 eV at −2, +0.02 eV at −3 and +0.15 eV at −4. DD-RSH-CAM wasn't run in that cell, and its energies at those charges are given the same changes. Any other charge takes the change of the nearest one that was repeated.", "As the Fermi level rises through the gap, the defect's charge goes from +4 to 0, then −1, then −2, then −4. (+4/0) lies 4.22 eV above the valence-band top and 1.43 eV below the conduction-band bottom. It takes more than one electron at once (negative U), and there the charge +3 lies 0.29 eV higher, +2 lies 0.18 eV higher and +1 lies 0.58 eV higher. (0/−1) lies 4.56 eV above the valence-band top and 1.08 eV below the conduction-band bottom. (−1/−2) lies 4.79 eV above the valence-band top and 0.85 eV below the conduction-band bottom. (−2/−4) lies 5.34 eV above the valence-band top and 0.30 eV below the conduction-band bottom. It takes more than one electron at once (negative U), and there the charge −3 lies 1.26 eV higher.", "Counting from the valence-band top, the study from r²SCAN's energies, in HSE06's gap of 4.7 eV, has (+4/0) at 3.43 eV; (0/−2) at 3.77 eV; (−2/−4) at 4.58 eV. That puts (+4/0) 1.31 eV, (0/−2) 0.97 eV and (−2/−4) 0.16 eV below HSE06's conduction-band bottom.", "At a charge of +4, it has 3 O at 1.26 to 1.31 Å. At a charge of 0, it has 1 O at 1.22 Å, and one O atom has moved 1.1 Å away from it. At a charge of −1, with one unpaired electron and 79% of the atoms' spin on one Ta, one C and one O, it has 1 O at 1.22 Å, and one O atom has moved 1.3 Å away from it. At a charge of −2, it has 1 O at 1.47 Å, and one O atom has moved 0.8 Å away from it. At a charge of −4, it has 3 Ta at 1.96 to 2.05 Å, and one O atom has moved 2.6 Å away from it.", "At a charge of +2 it can rearrange, but the best such structure that was found misses being stable by 0.18 eV where it comes nearest: it has 2 O at 1.25 Å.", "The defect's own relaxation in DD-RSH-CAM gained 0.44 eV at +4, 0.49 eV at +3, 0.19 eV at +2, 0.23 eV at +1, 0.03 eV at 0, 0.04 eV at −1, 0.04 eV at −2, 0.15 eV at −3 and 0.12 eV at −4.", "The following capture's numbers are only for information, and aren't settled, since one of its two states isn't counted as stable. At a charge of +3 the defect can capture a hole from the valence-band top, which frees 4.50 eV. Its luminescence isn't settled, since the larger supercell changed its two charges' energies unequally, and gave no relaxation energy that applies to it, so these numbers are only for information. The atoms then move, by 2.4 amu^½ Å in mass-weighted distance, and give 0.98 eV to phonons, so the emission peaks at 3.52 eV. Of that relaxation, 0.35 eV is the correction for the cell's size, mostly for the ions' polarisation beyond it. The motion and its forces are only those within the cell. By the forces that set off that motion, the phonons' mean energy is 90 meV, and so the Huang–Rhys factor is 11. That makes the band 0.70 eV wide at half its height in the cold, and 0.72 eV at 300 K. The two states' parabolas cross 3.2 eV up, which is the classical barrier to capture without light. Any error in DD-RSH-CAM's gap passes into these energies. This capture is at the level (+4/+3), 4.50 eV above the valence-band top and 1.14 eV below the conduction-band bottom. That isn't among the levels above, since the state at a charge of +3 misses being stable by 0.29 eV where it comes nearest. In that state, with one unpaired electron and 69% of the atoms' spin on one Ta, it has 3 O at 1.26 to 1.31 Å, and 2 O atoms have moved 0.7 Å towards it.", "That near the conduction-band bottom, and at so high a charge, (−2/−4) may not lie in the gap at all, given the error of the correction for the cell's size. The study stops at a charge of −4, though the defect may have room for more electrons. So a level may be missing where the Fermi level is high.", "The charge −1 is stable by only 0.12 eV, which is within this method's error, so it may not be stable at all."]}, "run_times": ["HSE06 single point, with a search for lower states, in our DFT code, 2 runs (70 to 71 atoms): 520 to 1,244 s each on 8 vCPUs (AMD EPYC, Intel Xeon).", "HSE06 relaxation, with a search for lower states, in our DFT code, 10 runs (70 to 71 atoms): 602 to 2,784 s each on 8 vCPUs (AMD EPYC, Intel Xeon).", "HSE06 band edges of the host in our DFT code (14 atoms): 24 s on 16 vCPUs (AMD EPYC).", "HSE06 relaxation of the host's own cell in our DFT code (14 atoms): 191 s on 8 vCPUs (Intel Xeon).", "HSE06 band edges of the host in our DFT code (14 atoms): 157 s on 8 vCPUs (Intel Xeon).", "DD-RSH-CAM single point, with a search for lower states, in our DFT code, 2 runs (70 to 71 atoms): 496 to 1,752 s each on 8 vCPUs (AMD EPYC, Intel Xeon).", "DD-RSH-CAM relaxation, with a search for lower states, in our DFT code, 9 runs (70 to 71 atoms): 450 to 4,619 s each on 8 vCPUs (AMD EPYC, Intel Xeon).", "DD-RSH-CAM band edges of the host in our DFT code (14 atoms): 86 s on 16 vCPUs (AMD EPYC).", "DD-RSH-CAM relaxation of the host's own cell in our DFT code (14 atoms): 487 s on 8 vCPUs (Intel Xeon).", "DD-RSH-CAM band edges of the host in our DFT code (14 atoms): 159 s on 8 vCPUs (AMD EPYC).", "HSE06 relaxation, with a search for lower states, in our DFT code, 2 runs (71 atoms): 24 to 26 s each on one H100.", "DD-RSH-CAM relaxation, with a search for lower states, in our DFT code, 2 runs (71 atoms): 32 to 43 s each on one H100.", "HSE06 single point of a reference in our DFT code (4 atoms): 24 s on 8 vCPUs (AMD EPYC).", "r²SCAN single point, with a search for lower states, in our DFT code, 5 runs (70 to 71 atoms): 77 to 151 s each on 8 vCPUs (AMD EPYC, AMD EPYC 9755, Intel Xeon).", "r²SCAN single point of a reference in our DFT code (4 atoms): 4 s on 8 vCPUs (AMD EPYC).", "G₀W₀ of the host in our DFT code (14 atoms): 18 s on 16 vCPUs (AMD EPYC).", "G₀W₀ of a doped supercell in our DFT code, 4 runs (71 atoms): 85 to 89 s each on 16 vCPUs (AMD EPYC)."]}